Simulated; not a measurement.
{"formula": "Na2NiBr4", "space_group": "Cmmm", "property": "magnetic ground state among collinear orders", "method": {"name": "r²SCAN+U+rVV10 (U = 2.4 eV on Ni)", "program": "dft", "known_error": "On oxides and halides with a U in our tests, it told rightly whether a magnet has a net moment or is an antiferromagnet in 158 of 184, missed measured ordered moments by 0.3 μB on average, and gave an order to 10 of 11 that really have none. Its competing phases and elements may have used any of our builds. Put on one zero, their energies agreed within 0.13 meV per atom in nine of ten, but about one magnetic run in fifty ended in another state."}, "notes": ["The moments are spins alone, and a site's is that within a sphere whose radius is about 0.4 of its atom's shortest bond.", "A label such as Br1 counts that element's sites, in the structure's order.", "In our tests on five chlorides and bromides, the gap in r²SCAN with a U was up to 1.5 eV too narrow."], "caution": "Some of these results are doubtful; see the notes after them.", "values": {"magnetic_order": "antiferromagnetic", "kind_of_order_is_decided_in_this_method": true, "net_moment_μB_per_formula_unit": 0.0, "site_moments_μB": {"Ni": [1.66, -1.66], "Br1": [0.08, -0.08], "Br2": [0.04, -0.04]}, "list_of_orders": [{"order": "the ground state's order (spins opposed in none of the Ni–Ni pairs at 3.87 Å and all at 7.12 Å)", "energy_meV_per_magnetic_atom": -1.4}, {"order": "spins opposed in none of the Ni–Ni pairs at 3.87 Å and half at 7.12 Å", "energy_meV_per_magnetic_atom": -0.8}, {"order": "parallel spins", "energy_meV_per_magnetic_atom": 0}, {"order": "spins opposed in all of the Ni–Ni pairs at 3.87 Å and none at 7.12 Å", "energy_meV_per_magnetic_atom": 3.8}]}, "structure": {"cell": {"a": 8.439, "b": 11.481, "c": 3.865}, "sites": [["Na", "4e", 0.25, 0.25, 0], ["Ni", "2c", 0.5, 0, 0.5], ["Br", "4g", 0.2907, 0, 0], ["Br", "4j", 0, 0.2745, 0.5]], "relaxed_in": "r²SCAN+U+rVV10 (U = 2.4 eV on Ni)", "starting_structure": "a calculated one, made by putting other elements into a structure from the Materials Project or the Crystallography Open Database and relaxing it with the learned potential PET-OMat"}, "ground_state": {"method": "r²SCAN+U+rVV10", "program": "dft", "energy_above_hull_meV_per_atom": 41}, "notes_on_the_results": {"notes": ["By their coarse meshes of k-points, the list's energies can be several meV off.", "Spins are parallel out to 3.87 Å, and opposed in all of the Ni–Ni pairs at 7.12 Å and in none at 7.73 Å. The spins form alternating (010) layers, 5.7 Å apart.", "This is the lowest state found from seven collinear starts. The list's distances and energies, per Ni, are from rougher runs with fewer k-points, on the structure relaxed from parallel spins. With the full k-points, and relaxed only where that promised a gain, this state lies 1.4 meV per Ni below parallel spins. Relaxing this order promised next to no gain, so its structure is the one to which the parallel start relaxed. The list leaves out further states, from +4.4 up."]}}